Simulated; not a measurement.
{"formula": "Ba2CuAu3Ge4", "space_group": "P-4m2", "property": "Mössbauer parameters", "of": {"nucleus": "197Au"}, "method": {"name": "r²SCAN", "program": "dft", "known_error": "Those of linear gold(I) were 11 to 38% too small, and those of square-planar gold(III) up to 1.9 mm/s off, most of all where the measured one is near zero."}, "notes": ["Spin–orbit coupling is left out, which can move the gradients at and beside Au. In our tests it moved some heavy elements' by next to nothing, and Bi's in Bi₂Se₃ by over half.", "The line was fitted to shifts from −1.47 to +2.45 mm/s, so one outside that range may be further off."], "caution": "Some of these results are doubtful; see the notes after them.", "values": {"sites": {"Au1": {"isomer_shift_mm_per_s": null, "quadrupole_splitting_mm_per_s": 0.26, "Vzz_1e21_V_per_m2": 2.43, "asymmetry": 0, "Vzz_axis": "along c"}, "Au2": {"isomer_shift_mm_per_s": null, "quadrupole_splitting_mm_per_s": -0.29, "Vzz_1e21_V_per_m2": -2.65, "asymmetry": 0.34, "Vzz_axis": "along c (towards a neighbouring Ge)"}}}, "structure": {"cell": {"a": 4.561, "c": 10.64}, "sites": [["Ba", "2g", 0, 0.5, 0.246], ["Cu", "1a", 0, 0, 0], ["Au", "1b", 0.5, 0.5, 0], ["Au", "2g", 0, 0.5, 0.628], ["Ge", "1c", 0.5, 0.5, 0.5], ["Ge", "1d", 0, 0, 0.5], ["Ge", "2g", 0, 0.5, 0.8799]], "relaxed_in": "r²SCAN", "starting_structure": "a calculated one from the Alexandria database"}, "ground_state": {"method": "r²SCAN", "program": "dft", "energy_above_hull_meV_per_atom": 35, "magnetic_order": "none"}, "notes_on_the_results": {"notes": ["The parameters are for atoms at rest. Velocities are for the γ ray of 77.3 keV. The splitting has the sign of eQVzz, for the ground level's tabulated quadrupole moment Q of +547 mb (Stone, IAEA, INDC(NDS)-0833, 2021). A site's number counts its element's sites in the structure's order.", "At Au1 the isomer shift comes out as +3.02 mm/s.", "At Au1, a coarser mesh of k-points changes the quadrupole splitting by 0.01 mm/s.", "At Au2 the isomer shift comes out as +3.72 mm/s.", "At Au2, a coarser mesh of k-points changes the quadrupole splitting by 0.04 mm/s.", "By Löwdin's projections in the DFT code, Au1's d orbitals hold 9.58 electrons, and dxy + dx²−y² − (dxz + dyz)/2 − dz² is 0.00, with z along the axis of Vzz; Au2's d orbitals hold 9.54 electrons, and dxy + dx²−y² − (dxz + dyz)/2 − dz² is −0.02, with z along the axis of Vzz. These counts move charge from anions to cations, so they compare only between sites with like neighbours, and to about 0.03 electron. A positive imbalance makes Vzz more positive, but uneven p orbitals, which aren't counted, often outweigh it.", "The isomer shift is against a source in Pt, from the density at the nucleus by a straight line that is fitted to the measured shifts of 12 sites. It misses those by nearly a fifth of their range, so the shift isn't given as a value."]}, "run_times": {"this_property": ["r²SCAN single point with electric field gradients (10 atoms, 1,800 k-points): 65 s on 4 vCPUs (Intel Xeon).", "r²SCAN single point with electric field gradients on a coarser k-mesh as a check (10 atoms, 784 k-points): 35 s on 4 vCPUs (Intel Xeon).", "r²SCAN single point (10 atoms, 384 k-points): 53 s on 4 vCPUs (AMD EPYC).", "Together these used 10 vCPU-minutes."]}}